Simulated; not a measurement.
{"formula": "TaVB", "space_group": "Pnma", "property": "orbital make-up of the electronic states", "method": {"name": "r²SCAN, with Löwdin's projections of the states", "program": "our DFT code", "known_error": "In our tests on 61 crystals, our DFT code and VASP agreed within 0.05 eV on a centre and 1 point on a share nine times in ten, but another choice of orbitals often changes a share by 10 to 60% of itself, and typically moves a centre by 0.1 eV, or by 0.3 for an early metal's d and 0.7 for a metal's p."}, "notes": ["Our DFT code projects the states on free atoms' orbitals, made orthogonal by Löwdin's method, and our own script averages over energy, so counts and shares are approximate.", "A shell's centre is the mean energy of the middle 80% of its filled states, over all its element's atoms, and its marks are the means around their 10% and 90% points. Its count includes its share of the bonds, so a formally empty shell has one too.", "Energies are from the Fermi level, and states are counted down to −17 eV. A shell may have gaps between its marks, so its centre is a mean and needn't be a level. Weight in a distant band can pull a mark far out, and the centre too.", "Densities of states are of both spins, and are converged to about 5%, except beside narrow peaks and in dips. Those at the Fermi level are averaged over about 0.1 eV, so beside a steep edge they take in its tail.", "The rest of the states lies in shells that aren't named, such as most elements' outer s, or in no orbital, as between the atoms. Most metals' empty p shells aren't projected on, so their neighbours' counts and shares take in part of that weight.", "These states are calculated without spin–orbit coupling, which would split Ta 5d."], "values": {"filled_shells": {"Ta 5d": {"electrons_per_atom": 3.9, "centre_eV": -2.4, "lower_mark_eV": -6.1, "upper_mark_eV": -0.7}, "V 3d": {"electrons_per_atom": 3.9, "centre_eV": -1.63, "lower_mark_eV": -4.4, "upper_mark_eV": -0.3}, "B 2p": {"electrons_per_atom": 2.7, "centre_eV": -2.91, "lower_mark_eV": -5.1, "upper_mark_eV": -1.0}}, "states_at_the_fermi_level_per_eV_per_atom": 0.54, "mean_states_per_eV_per_atom_in_ranges_from_the_fermi_level": {"−1.5 to 0 eV": 0.91, "−0.3 to 0 eV": 0.61, "0 to 0.3 eV": 0.42, "0 to 1.5 eV": 0.34}, "shares_at_the_fermi_level_percent": {"V 3d": 58, "Ta 5d": 29, "B 2p": 9, "the rest": 5}, "states_at_the_fermi_level_per_eV_per_atom_of_its_element": {"Ta 5d": 0.47, "V 3d": 0.94, "B 2p": 0.14}}, "structure": {"cell": {"a": 6.068, "b": 3.187, "c": 7.429}, "sites": [["Ta", "4c", 0.0389, 0.25, 0.1699], ["V", "4c", 0.1344, 0.25, 0.5559], ["B", "4c", 0.2589, 0.25, 0.8591]], "relaxed_in": "r²SCAN", "starting_structure": "a calculated one from the Alexandria database"}, "ground_state": {"method": "r²SCAN", "program": "our DFT code", "energy_above_hull_meV_per_atom": 51, "magnetic_order": "none"}, "notes_on_the_results": {"notes": ["Within 1.5 eV of the Fermi level the density of states, per eV and atom and averaged over about 0.1 eV, is highest (1.19) at −1.15 eV. It stays above half of that from −1.83 to −0.12 eV, which reaches beyond those 1.5 eV. Within 1.5 eV of the Fermi level it is lowest (0.22) at +0.55 eV."]}, "run_times": {"this_property": ["Our DFT code, r²SCAN single point with density of states (12 atoms, 330 k-points, 2,079-point k-mesh for the density of states): 21 s on 16 vCPUs (AMD EPYC)."]}}